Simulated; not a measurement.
{"formula": "MnFe2Rh3", "space_group": "P4/mmm", "property": "relaxed structure and formation energy", "method": {"name": "r²SCAN", "program": "dft", "known_error": "On magnetic metals in our tests, it missed measured formation enthalpies by 0.08 eV per atom and volumes by 2% on average. Its competing phases and elements may have used any of our builds. Put on one zero, their energies agreed within 0.13 meV per atom in nine of ten, but about one magnetic run in fifty ended in another state."}, "notes": ["A learned potential took the relaxation's first steps, and DFT finished it. No distortion of lower symmetry was looked for, except any that an order of spins or orbitals brings, so the crystal may be unstable against one.", "The hull is built from a list of measured and predicted phases of these elements, in the same method. Most of those were relaxed by a learned potential and then loosely by DFT, which in a few left the potential's cell as it was.", "In our tests the cohesive energies of 22 transition metals missed by 0.4 eV per atom on average, and a compound carries its elements' errors in proportion.", "The states at the Fermi level are averaged over about 0.1 eV.", "A label such as Rh1 counts that element's sites, in the structure's order.", "The formation energy is relative to antiferromagnetic δ-Mn (lower in r²SCAN than its usual form), ferromagnetic bcc Fe and fcc Rh.", "Our list of phases has no other structure of this formula, so none was compared.", "r²SCAN puts the magnetic metals Cr, Fe and Co too low in energy beside many of their compounds, so one that has been made can seem unstable, most of all where that element is among its competing phases. In our tests, the formation energies of CoSb, Co₂P, Zr₂Co, HfCo₂, FeGe, FeSi and Cr₃Si lay about 0.1 to 0.2 eV per atom above measured ones, but those of Pt's alloys with Cr or Fe (CrPt₃, FePt, FePt₃ and Fe₃Pt) lay about as far below.", "The calculation leaves out spin–orbit coupling, which is strong on Rh, and can change or remove the moments, and with them the order and any gap.", "r²SCAN can give a metal moments that are too large, or that the real one lacks, and can choose the wrong order."], "structure": {"cell": {"a": 3.01, "c": 9.094}, "sites": [["Mn", "1a", 0, 0, 0], ["Fe", "2g", 0, 0, 0.333], ["Rh", "1d", 0.5, 0.5, 0.5], ["Rh", "2h", 0.5, 0.5, 0.1762]], "relaxed_in": "r²SCAN", "before_relaxation": {"source": "a guess, made by putting other elements into another crystal's structure, and relaxing or resizing it with learned potentials", "space_group": "P4/mmm", "cell": {"a": 3.006, "c": 9.039}, "sites": [["Mn", "1a", 0, 0, 0], ["Fe", "2g", 0, 0, 0.3333], ["Rh", "1d", 0.5, 0.5, 0.5], ["Rh", "2h", 0.5, 0.5, 0.1744]]}}, "values": {"formation_energy_eV_per_atom": -0.331, "energy_above_hull_meV_per_atom": 0, "cohesive_energy_eV_per_atom": 5.14, "band_gap_eV": 0.0, "states_at_fermi_level_per_eV_per_atom": 0.22, "unenhanced_sommerfeld_coefficient_mJ_per_K2_per_mol_of_atoms": 0.53, "density_g_per_cm3": 9.58, "volume_Å3_per_atom": 13.73, "magnetic_order": "ferromagnetic", "kind_of_order_is_decided_in_this_method": true, "net_moment_μB_per_formula_unit": 13.84, "dimensions_of_bonding": 3, "is_polar": false, "nearest_neighbours_Å": {"Fe–Rh": 2.56, "Mn–Rh": 2.66}, "neighbours": {"Mn": "8 Rh at 2.66 Å, 4 Mn at 3.01 Å and 2 Fe at 3.03 Å", "Fe": "8 Rh (4 at 2.56 and 4 at 2.61 Å), 5 Fe (4 at 3.01 and 1 at 3.04 Å) and 1 Mn at 3.03 Å", "Rh1": "8 Fe at 2.61 Å and 6 Rh (2 at 2.94 and 4 at 3.01 Å)", "Rh2": "4 Fe at 2.56 Å, 4 Mn at 2.66 Å and 5 Rh (1 at 2.94 and 4 at 3.01 Å)"}, "lowest_mixture_of_other_formulas": [{"formula": "MnFe3Rh4", "space_group": "P4/mmm", "share_of_atoms": 0.667, "formation_energy_eV_per_atom": -0.308, "structure_is_by_analogy": true}, {"formula": "MnFeRh2", "space_group": "P4/mmm", "share_of_atoms": 0.333, "formation_energy_eV_per_atom": -0.363, "structure_is_by_analogy": true}], "energy_above_that_mixture_meV_per_atom": -5}, "notes_on_the_results": {"notes": ["The relaxed crystal is itself among the listed phases, one built by analogy with a form of Fe₂Rh₃Cd."]}, "run_times": {"relaxation_and_ground_state": ["The learned potential PET-OMat, first guess at the structure, which DFT may not use (6 atoms): 9 s on 4 vCPUs (AMD EPYC).", "r²SCAN single point, 18 runs (spin-polarised): from 9 s (6 atoms, 128 k-points) to 23 s (6 atoms, 1,024 k-points) on 4 vCPUs (AMD EPYC), summing to 4.7 min.", "r²SCAN single point (24 atoms, 96 k-points, spin-polarised, light settings): 17 s on 16 vCPUs (AMD EPYC).", "r²SCAN relaxation, 2 runs (6 atoms, 432 k-points, spin-polarised): 22 s (5 steps) and 24 s (6 steps) on 4 vCPUs (AMD EPYC).", "r²SCAN relaxation, 3 runs (spin-polarised): from 14 s (6 atoms, 1,024 k-points, 5 steps) to 23 s (12 atoms, 216 k-points, 8 steps) on 16 vCPUs (AMD EPYC), summing to 55 s.", "r²SCAN single point with band energies (6 atoms, 1,024 k-points, bands at 247 k-points, spin-polarised): 10 s on 16 vCPUs (AMD EPYC).", "Together these used 44 vCPU-minutes."]}}